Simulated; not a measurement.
{"formula": "Ba4Sr15Ca", "space_group": "P4/mmm", "property": "a calculation that gave no result", "of": {"calculation": "relaxation and ground state"}, "method": {"name": "r²SCAN", "program": "dft"}, "structure": {"cell": {"a": 6.079, "c": 30.406}, "sites": [["Ba", "2g", 0, 0, 0.1948], ["Ba", "2g", 0, 0, 0.3982], ["Sr", "1c", 0.5, 0.5, 0], ["Sr", "2e", 0, 0.5, 0.5], ["Sr", "2h", 0.5, 0.5, 0.1944], ["Sr", "2h", 0.5, 0.5, 0.3982], ["Sr", "4i", 0, 0.5, 0.093], ["Sr", "4i", 0, 0.5, 0.2964], ["Ca", "1a", 0, 0, 0]], "relaxed_in": null, "starting_structure": "a calculated one from the Alexandria database"}, "notes_on_the_results": {"notes": ["The electrons settled in another state when the bands were calculated."]}, "run_times": {"relaxation_and_ground_state": ["The learned potential PET-MAD, first guess at the structure, which DFT may not use (20 atoms): 14 s on 4 vCPUs (AMD EPYC).", "r²SCAN single point, 2 runs (20 atoms): 26 s (32 k-points, light settings) and 3.5 min (16 k-points, spin-polarised) on 4 vCPUs (AMD EPYC).", "r²SCAN single point, 15 runs (spin-polarised, light settings): from 26 s (20 atoms, 32 k-points) to 99 s (40 atoms, 32 k-points) on 16 vCPUs (AMD EPYC), summing to 14 min.", "r²SCAN relaxation, 10 runs: from 30 s (20 atoms, 36 k-points, 5 steps) to 6.7 min (20 atoms, 196 k-points, spin-polarised, 5 steps) on 16 vCPUs (AMD EPYC), summing to 24 min.", "r²SCAN single point with band energies, 3 runs (20 atoms, bands at 42 k-points): from 28 s (50 k-points) to 3.3 min (196 k-points, spin-polarised) on 16 vCPUs (AMD EPYC), summing to 4.5 min.", "r²SCAN single point with band energies, 2 runs (20 atoms, 196 k-points, bands at 42 k-points): 75 s to 3.0 min each on 16 vCPUs (AMD EPYC).", "Together these used 13 vCPU-hours."]}}